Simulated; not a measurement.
{"material": "amorphous Mo₇₀W₃₀", "family": "amorphous metals", "design": {"base": "Mo", "second": "W", "second_percent": 30, "third": null, "third_percent": 0, "fourth": null, "fourth_percent": 0}, "nominal_atomic_percent": {"Mo": 70.0, "W": 30.0}, "method": "One cell of this glass, which learned potentials quenched from the melt and DFT then relaxed. One cell's values scatter about the glass's. So fast a quench leaves more disorder than a real glass has, and the composition may really crystallise or unmix. VASP then calculated the cells in r²SCAN at one k-point, without spin. A cell counts as relaxed if no force is over 0.15 eV/Å. For the moduli, our DFT code relaxed the atoms of this cell further, to a tolerance of 0.01 eV/Å, in r²SCAN at one k-point, at VASP's volume and with spin treated as in VASP. No atom moved by more than 0.03 Å. Our DFT code then relaxed the atoms again under each of six strains, at ±1%. A cell gives no moduli if an atom then moves by over 0.15 Å. One k-point is coarse for a metal, so a finer mesh could move the moduli either way. The moduli are Voigt's averages, an upper bound. Neighbours are counted within the mean of their solid-angle shells, and their means are over the atoms. The mean bond length averages each kind of bond's median. The formation energy is from the elements' crystals and molecules, whose runs had their own cutoff and k-meshes, with no correction.", "check_against_measurements": {"summary": "Against measurements on amorphous metals, this method's mean error, and its root-mean-square error in a change, were: density 3% high and 9% (31 cases); Young's modulus 9% low and 17% (58 cases, and 2 with no value). Over amorphous materials of all sorts, they were 1% high and 2% for 50 bond lengths, and 1% high and 13% for 53 coordination numbers. No formation energy or thermal conductivity was compared. Magnetisations were compared almost only for alloys rich in Fe, Co and Ni. The spins start parallel, so a dilute alloy can keep a moment here and really be no ferromagnet, as Co₄₅Y₅₅ did, with 0.12 T. Moduli for which DFT relaxed the atoms under strain, as here, weren't compared with measurements. In those that were, a learned potential proposed how the atoms shift, which relaxes them less fully, and so gives stiffer values. So this record's method is probably further below measured moduli, on average, than that comparison shows.", "properties": {"density": {"bar": "missed, with an error in a change of 9%, against a bar of 5.5% and 80% for predicting no change", "least_change_taken_as_resolved": "10%"}, "Young's modulus": {"bar": "unchecked", "least_change_taken_as_resolved": "22%"}}}, "atoms_in_the_cell": {"Mo": 70, "W": 30}, "density_g_per_cm3": 12.532, "youngs_modulus_gpa": 167.103, "mean_coordination": 13.06, "mean_bond_length_angstrom": 2.886, "formation_energy_ev_per_atom": 0.328, "bulk_modulus_gpa": 255.214, "shear_modulus_gpa": 60.071, "failures": [], "structure_from_the_learned_potential": {"cubic_cell_side_angstrom": 11.743, "positions_angstrom": {"Mo": [[6.922, 1.727, 11.524], [3.203, 4.261, 10.924], [4.926, 10.32, 3.164], [11.619, 1.699, 11.649], [9.506, 3.102, 0.176], [2.926, 0.567, 3.601], [9.417, 7.626, 2.891], [3.442, 9.0, 10.601], [3.531, 10.744, 5.599], [8.627, 9.469, 0.935], [2.026, 2.43, 1.382], [8.359, 7.794, 7.269], [6.519, 2.534, 6.794], [7.395, 4.557, 0.015], [9.668, 10.802, 8.348], [0.661, 7.169, 2.043], [7.857, 7.26, 0.15], [2.428, 6.457, 4.112], [5.019, 4.464, 7.717], [3.895, 2.15, 8.449], [9.11, 4.625, 3.832], [8.606, 2.304, 4.914], [9.967, 0.425, 3.751], [5.948, 7.139, 7.046], [10.712, 10.683, 11.323], [6.34, 9.693, 5.475], [7.295, 5.604, 2.249], [8.023, 3.52, 9.3], [5.048, 11.052, 10.016], [9.918, 5.378, 1.502], [0.643, 10.991, 4.679], [2.647, 5.332, 1.544], [9.685, 9.65, 5.452], [1.281, 9.411, 0.697], [0.654, 5.998, 6.484], [0.391, 9.4, 9.774], [5.119, 6.445, 0.091], [8.081, 10.333, 3.511], [5.086, 3.884, 1.167], [7.054, 0.875, 8.868], [6.229, 0.69, 4.369], [1.985, 6.934, 11.209], [2.096, 0.982, 6.68], [7.179, 10.008, 7.943], [4.259, 6.519, 9.375], [4.887, 6.002, 2.915], [6.496, 8.269, 2.604], [10.965, 8.152, 7.4], [0.526, 4.796, 3.422], [2.747, 11.0, 8.643], [1.92, 4.923, 8.795], [0.638, 10.347, 7.182], [4.918, 5.118, 5.314], [0.961, 2.117, 4.388], [4.953, 1.604, 2.306], [11.7, 8.021, 4.468], [9.898, 5.409, 7.962], [7.218, 6.852, 4.65], [8.046, 0.101, 6.229], [10.887, 0.756, 6.178], [9.353, 0.413, 1.207], [2.096, 9.46, 3.29], [7.786, 2.38, 2.283], [0.57, 2.982, 7.5], [4.296, 1.535, 11.28], [1.8, 2.243, 9.937], [6.309, 3.645, 3.933], [7.771, 10.672, 10.619], [1.797, 11.594, 11.072], [4.192, 2.129, 5.36]], "W": [[4.455, 8.058, 4.721], [0.617, 0.163, 1.992], [5.201, 0.157, 7.15], [4.379, 9.156, 7.684], [10.81, 7.781, 0.167], [6.215, 8.347, 9.687], [3.364, 6.466, 6.836], [10.889, 9.81, 2.5], [6.594, 11.479, 1.449], [11.692, 6.511, 9.506], [3.557, 8.086, 1.743], [3.318, 3.651, 3.401], [11.718, 0.541, 8.942], [10.869, 2.699, 2.522], [9.348, 1.134, 10.185], [7.829, 4.779, 6.448], [9.565, 5.567, 10.658], [10.818, 3.804, 5.564], [1.99, 8.588, 5.925], [5.53, 3.729, 10.059], [0.491, 4.616, 0.075], [10.962, 3.461, 9.651], [5.667, 9.257, 0.401], [9.43, 2.248, 7.596], [2.318, 4.03, 5.931], [3.515, 11.074, 1.11], [7.186, 5.994, 9.226], [9.313, 8.24, 9.734], [1.973, 7.924, 8.484], [9.855, 6.499, 5.398]]}}, "structure_relaxed_by_dft": {"cubic_cell_side_angstrom": 11.746, "positions_angstrom": {"Mo": [[6.915, 1.745, 11.522], [3.16, 4.286, 10.906], [4.888, 10.327, 3.151], [11.589, 1.747, 11.638], [9.436, 3.155, 0.283], [2.914, 0.55, 3.605], [9.375, 7.733, 2.899], [3.452, 8.959, 10.62], [3.529, 10.707, 5.639], [8.641, 9.486, 0.969], [2.001, 2.46, 1.392], [8.384, 7.85, 7.13], [6.54, 2.493, 6.727], [7.347, 4.595, 0.068], [9.705, 10.766, 8.39], [0.653, 7.217, 2.025], [7.793, 7.31, 0.079], [2.391, 6.482, 4.121], [5.029, 4.412, 7.751], [3.952, 2.072, 8.506], [9.096, 4.532, 3.673], [8.592, 2.225, 4.917], [10.154, 0.499, 3.789], [5.956, 7.15, 7.03], [10.723, 10.702, 11.327], [6.302, 9.68, 5.495], [7.297, 5.68, 2.237], [7.984, 3.548, 9.287], [5.078, 11.058, 10.047], [10.042, 5.57, 1.535], [0.726, 11.003, 4.697], [2.649, 5.331, 1.565], [9.759, 9.74, 5.43], [1.297, 9.456, 0.686], [0.631, 6.005, 6.485], [0.424, 9.412, 9.787], [5.045, 6.415, 0.147], [8.108, 10.578, 3.518], [5.084, 3.87, 1.189], [7.111, 0.861, 8.863], [6.157, 0.625, 4.387], [1.957, 6.956, 11.224], [2.131, 0.975, 6.714], [7.178, 9.996, 7.982], [4.265, 6.506, 9.452], [4.887, 6.004, 2.941], [6.547, 8.337, 2.682], [10.96, 8.15, 7.398], [0.564, 4.814, 3.396], [2.786, 11.011, 8.675], [1.837, 4.941, 8.745], [0.652, 10.338, 7.215], [4.906, 5.068, 5.337], [0.939, 2.147, 4.383], [4.896, 1.572, 2.235], [11.637, 8.066, 4.481], [9.989, 5.307, 7.895], [7.148, 6.674, 4.631], [8.08, 0.045, 6.263], [10.931, 0.755, 6.225], [9.425, 0.414, 1.203], [2.107, 9.445, 3.303], [7.801, 2.14, 2.401], [0.534, 2.979, 7.475], [4.305, 1.547, 11.253], [1.796, 2.245, 9.905], [6.29, 3.592, 3.885], [7.783, 10.713, 10.636], [1.813, 11.639, 11.082], [4.184, 2.1, 5.355]], "W": [[4.426, 8.061, 4.728], [0.633, 0.196, 1.977], [5.225, 0.129, 7.156], [4.375, 9.121, 7.718], [10.805, 7.818, 0.132], [6.199, 8.338, 9.708], [3.386, 6.439, 6.871], [10.92, 9.856, 2.485], [6.643, 11.47, 1.417], [11.643, 6.527, 9.515], [3.571, 8.079, 1.741], [3.328, 3.617, 3.396], [11.721, 0.565, 8.96], [10.881, 2.744, 2.516], [9.347, 1.165, 10.184], [7.836, 4.747, 6.44], [9.498, 5.599, 10.679], [10.79, 3.796, 5.505], [1.966, 8.546, 5.921], [5.525, 3.807, 10.122], [0.502, 4.625, 0.009], [10.911, 3.492, 9.685], [5.696, 9.241, 0.415], [9.425, 2.251, 7.6], [2.334, 4.006, 5.895], [3.543, 11.066, 1.091], [7.224, 6.016, 9.152], [9.324, 8.262, 9.682], [1.969, 7.893, 8.501], [9.788, 6.465, 5.404]]}}, "run_times": ["tight r²SCAN relaxation in our DFT code, 5 runs (100 atoms): 23 to 110 s each on 16 vCPUs (AMD EPYC, Intel Xeon).", "r²SCAN relaxations in our DFT code at a strain of each sign, 28 runs (100 atoms): 62 to 224 s each on 16 vCPUs (AMD EPYC, Intel Xeon)."]}